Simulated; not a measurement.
{"formula": "Bi4Ti3O12", "space_group": "Pc", "property": "piezoelectric response", "method": {"name": "r²SCAN, from the Berry phases and stresses of strained cells, the Born charges and the vibrations at Γ, at 0 K", "program": "dft", "known_error": "In our tests of r²SCAN on three crystals like wurtzite, d₃₃ was 2 to 20% from the measured one, and a soft crystal's coefficients, or those whose electrons' and atoms' parts largely cancel, can be much further off."}, "notes": ["The coefficients are the independent ones of one domain, in Voigt's notation, with x along a and y in the plane of a and b. e is for a held strain, and d for a free crystal.", "The values leave out spin–orbit coupling.", "The remaining notes are on the crystal's structure and ground state.", "With spin–orbit coupling a gap in r²SCAN is usually too narrow, so it needn't be nearer the real one than the gap without."], "caution": "The crystal's structure or ground state is in some doubt; see the notes after the results.", "structure": {"cell": {"a": 16.788, "b": 5.411, "c": 5.464, "beta": 99.34}, "sites": [["Bi", "2a", 0, 0.227, 0], ["Bi", "2a", 0.154, 0.2712, 0.5817], ["Bi", "2a", 0.446, 0.2465, 0.7438], ["Bi", "2a", 0.7114, 0.25, 0.8806], ["Ti", "2a", 0.3226, 0.2508, 0.2317], ["Ti", "2a", 0.5814, 0.2524, 0.3575], ["Ti", "2a", 0.8346, 0.2521, 0.4901], ["O", "2a", 0.0782, 0.4896, 0.8176], ["O", "2a", 0.0784, 0.01, 0.3177], ["O", "2a", 0.2183, 0.3041, 0.1861], ["O", "2a", 0.3347, 0.0352, 0.5379], ["O", "2a", 0.3585, 0.4839, 1.0007], ["O", "2a", 0.4656, 0.1856, 0.3481], ["O", "2a", 0.5661, 0.4634, 0.6677], ["O", "2a", 0.6004, 0.0265, 0.1247], ["O", "2a", 0.6984, 0.3228, 0.4673], ["O", "2a", 0.8, 0.0281, 0.2179], ["O", "2a", 0.8276, 0.4516, 0.8028], ["O", "2a", 0.9397, 0.1909, 0.5528]], "relaxed_in": "r²SCAN", "starting_structure": "a calculated one from the Materials Project"}, "values": {"largest_longitudinal_e_C_per_m2": 6.74, "largest_longitudinal_d_pC_per_N": 62.0, "largest_shear_d_pC_per_N": 121, "size_of_hydrostatic_d_pC_per_N": 46.2, "largest_longitudinal_g_mV_m_per_N": 59.1, "largest_thickness_coupling_k2_percent": 35.1, "largest_shear_thickness_coupling_k2_percent": 35.2, "largest_clamped_film_e31f_C_per_m2": 3.9, "largest_harvesting_figure_GPa": 20.7, "e_C_per_m2": {"e11": -0.89, "e12": 1.19, "e13": 1.09, "e15": -0.16, "e24": -4.95, "e26": 0.54, "e31": -2.38, "e32": -3.71, "e33": -5.17, "e35": 0.14}, "d_pC_per_N": {"d11": -19.6, "d12": 12.4, "d13": 11.9, "d15": -7.9, "d24": -120, "d26": 14.5, "d31": 4.8, "d32": -17.5, "d33": -33.2, "d35": 4.6}, "elastic_constants_GPa": {"C11": 129, "C12": 76.4, "C13": 48.2, "C22": 205, "C23": 15.6, "C33": 154, "C44": 41.8, "C55": 59.9, "C66": 68.9, "C15": -12.7, "C25": 6.0, "C35": -0.8, "C46": 3.8}}, "ground_state": {"method": "r²SCAN", "program": "dft", "energy_above_hull_meV_per_atom": 0, "magnetic_order": "none"}, "notes_on_the_results": {"notes": ["The longitudinal e is largest in size along (x, y, z) = (−0.11, 0.68, 0.73), at −6.74 C/m². Of that, +0.21 comes from the electrons with the atoms held, and −6.95 from the atoms' shifts.", "A plate's most nearly longitudinal thickness vibration has a coupling k² of up to 35.1%, with the plate's normal along (x, y, z) = (−0.09, 0.56, 0.82). Along it, the static permittivity with the cell held is 66.9, and the stiffness against stretching is 135 GPa. A shear thickness vibration's k² is up to 35.2%, with the normal along (x, y, z) = (−0.23, 0.97, 0.06).", "In a film that its substrate holds in the plane, the transverse coefficient e₃₁,f, which is the charge on its faces for a stretch in the plane, is up to 3.90 C/m² in size, with the film's normal along (x, y, z) = (−0.37, 0.88, 0.30). The harvesting figure e₃₁,f²/ε is up to 20.7 GPa, with the normal along (x, y, z) = (−0.59, 0.00, 0.81), where the film's relative permittivity is 80.5.", "In size, the largest longitudinal d is 62.0 pC/N, along (x, y, z) = (−0.12, 0.75, 0.65). The largest voltage coefficient g of a plate with electrodes on its faces, which is d over the free crystal's permittivity, both along its normal, is 59.1 mV m/N, along (x, y, z) = (−0.10, 0.55, 0.83). The largest shear coefficient of any cut is 121 pC/N in size, with the field along b, and the shear in a plane that contains the field. The hydrostatic coefficient, which is the polarisation that an equal pressure on all sides gives, is 46.2 pC/N in size.", "The remaining notes are on the crystal's structure and ground state.", "The ground state's band edges weren't searched for again with spin–orbit coupling, so its gap with that may be too wide.", "Without spin–orbit coupling, a wide gap in r²SCAN of an oxide of Bi is typically within about 10% of the measured edge of absorption."]}, "run_times": {"this_property": ["r²SCAN DFPT Γ-point phonons, permittivity and Born charges with their ground state (38 atoms, 40 k-points, 96-point k-mesh for the field's response in a reduced basis): 58 min on 16 vCPUs (AMD EPYC).", "r²SCAN single point with Berry-phase polarisation, 9 runs (38 atoms, 50 k-points): 55 s to 4.0 min each on 16 vCPUs (AMD EPYC), summing to 17 min.", "Together these used 20 vCPU-hours."]}}